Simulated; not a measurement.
{"formula": "In8SbAs7", "space_group": "F-43m", "property": "vacancy", "of": {"defect": "Sb vacancy", "charge": 0}, "method": {"name": "r²SCAN+rVV10 supercell, relaxed in a fixed cell", "program": "dft", "known_error": "In 25 pure metals the vacancy's energy was 0.3 eV from the measured one on average and up to 1.1 eV off; no alloy or metallic compound was checked, and of magnetic compounds only two oxides, whose O vacancies were 0.3 and 0.9 eV too high."}, "notes": ["It is in a supercell of 64 atoms that repeats every 12.3 Å.", "Its cell was run without spin, so no moment was looked for. The defect shifts the Fermi level of so small a cell, so the energy can lie 0.5 eV above a lone defect's.", "In the compound the chemical potential of Sb is at most its element's, and wherever it is lower, the vacancy costs less by as much.", "The values leave out spin–orbit coupling."], "caution": "The crystal's structure or ground state is in some doubt; see the notes after the results.", "structure": {"cell": {"a": 12.278}, "sites": [["In", "16e", 0.1295, 0.1295, 0.1295], ["In", "16e", 0.6247, 0.6247, 0.6247], ["Sb", "4a", 0, 0, 0], ["As", "4b", 0.5, 0.5, 0.5], ["As", "24g", 0.5005, 0.25, 0.25]], "relaxed_in": "r²SCAN+rVV10", "starting_structure": "an ordered model of a disordered alloy, made by putting other elements into a structure from the Materials Project or the Crystallography Open Database and relaxing it with the learned potential PET-OMat"}, "values": {"formation_energy_with_its_atom_put_in_its_element_eV": 2.37, "the_same_with_no_atom_moved_eV": 3.16, "element_as": "rhombohedral Sb (space group R-3m)", "change_of_net_moment_muB": null}, "ground_state": {"method": "r²SCAN+rVV10", "program": "dft", "energy_above_hull_meV_per_atom": 12, "magnetic_order": "none"}, "notes_on_the_results": {"notes": ["Relaxing moves the nearest atoms: 4 In by 0.45 Å inwards on average.", "A learned potential (PET-OMat) gave DFT its first guess, and found no other low minimum by pushing the atoms around this vacancy. From the undistorted crystal, DFT reached the same energy.", "The remaining notes are on the crystal's structure and ground state.", "The ground state's bands, in r²SCAN+rVV10, touch or overlap only slightly, and that functional can close a real gap."]}, "run_times": {"this_property": ["The learned potential PET-OMat, relaxations of a supercell with a vacancy (63 atoms, 1 defect position): 28 s on 16 vCPUs (AMD EPYC).", "r²SCAN+rVV10 relaxation in a fixed cell, 3 runs (3×3×3 k-mesh): from 55 s (63 atoms, 4 steps) to 66 s (63 atoms, 6 steps) on 16 vCPUs (AMD EPYC), summing to 3.0 min.", "r²SCAN+rVV10 single point, 3 runs: from 17 s (16 atoms, 500 k-points) to 89 s (63 atoms, 5×5×5 k-mesh) on 16 vCPUs (AMD EPYC), summing to 2.3 min.", "r²SCAN+rVV10 single point (16 atoms, 108 k-points): 26 s on 4 vCPUs (AMD EPYC).", "Together these used 95 vCPU-minutes.", "Its runs, timed or not, include those on the perfect crystal, but not any shared ones behind its element's energy."]}}